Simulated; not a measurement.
{"formula": "WS2", "space_group": "P6_3/mmc", "property": "point defect", "of": {"defect": "W on S's site"}, "method": {"name": "HSE06 supercell at one k-point, with the atoms held where r²SCAN+rVV10 left them after a search in PBEsol, and corrected for its size", "program": "VASP 6.6.1, with our DFT code for the band gap and the permittivities, and pydefect 0.10.1 for the correction", "known_error": "This sort of defect wasn't checked systematically, but donors' levels deeper than 0.1 eV were 0.3 eV from measured ones on average, and anion vacancies' 0.5 eV."}, "notes": ["Charges from +2 to −2 were calculated, in a supercell of 54 atoms whose images lie 9.5 Å apart. There, at one mean-value k-point, away from Γ, VASP relaxed 16 defect structures with PBEsol, and then, with r²SCAN+rVV10, the best at each charge that the defect held. A relaxation stops, often at its first step in the second functional, once it is predicted to gain under 4 meV more in the first or 8 meV in the second, and that gain is counted. One that runs out of steps may have up to 50 meV left. The size correction (after Kumagai and Oba) uses a static permittivity of 5.2 to 13.2 by axis.", "Where W has a partly filled d or f shell, its levels are less sure, since its structures and spins are r²SCAN's, and a hybrid too can misplace such a shell.", "Each charge's spin was chosen in PBEsol, at a k-point that splits degenerate levels, so a higher one may be the true one. An electron that might trap itself beside it wasn't sought. Only the nearest neighbours are listed, so longer bonds may be left out.", "The remaining notes are on the crystal's structure and ground state.", "A crystal with this formula and space group has been made, but this one began from another, predicted structure, and needn't have the same arrangement of atoms.", "The gap in r²SCAN+rVV10 is typically 20 to 30% too narrow, by our tests."], "caution": "Some of these results are doubtful; see the notes after them.", "structure": {"cell": {"a": 3.173, "c": 12.623}, "sites": [["W", "2b", 0, 0, 0.25], ["S", "4f", "1/3", "2/3", 0.1263]], "relaxed_in": "r²SCAN+rVV10", "starting_structure": "a calculated one from the Open Quantum Materials Database"}, "values": {"host_band_gap_eV": 1.66, "stable_charges": null, "transition_levels": [{"charges": "+1/0", "above_valence_band_eV": 0.85, "below_conduction_band_eV": 0.81}]}, "ground_state": {"method": "r²SCAN+rVV10", "program": "our DFT code", "energy_above_hull_meV_per_atom": 6, "magnetic_order": "none"}, "notes_on_the_results": {"notes": ["VASP then ran HSE06 on four of the defect's structures and on the perfect cell, with the atoms held. Those are the states that were stable in r²SCAN or might become so, and the hybrid hasn't tested any other charge. The valence-band top is the perfect cell's highest level, moved by r²SCAN's step from its k-point to the true top, and the gap of 1.7 eV is HSE06's by our DFT code. These values leave out spin–orbit coupling, which narrows the ground state's gap by 0.06 eV.", "The study in r²SCAN has these doubts. A separate search, for the crystal's doping limits, found this defect lower, with a formation energy at the valence-band top of 9.41 eV at a charge of −3. So which charges are stable isn't settled, nor is any level or energy that this undercuts. The hybrid ran only on its structures, so a level beside a charge of −3 isn't settled here either.", "As the Fermi level rises through the gap, the defect's charge seems to go from +1 to 0. (+1/0) lies 0.85 eV above the valence-band top and 0.81 eV below the conduction-band bottom. No negative state was found to be stable in the gap (though the crossing (0/−1) lies only 0.24 eV inside the conduction band).", "Counting from the valence-band top, the study from r²SCAN+rVV10's energies, in the same gap, has (+1/0) at 0.81 eV.", "At a charge of 0, with two unpaired electrons and 67% of the atoms' spin on one W, it has 3 S at 2.52 to 2.74 Å and 3 W at 2.58 to 3.05 Å, where S had 3 W at 2.41 Å, and lies 0.9 Å off the site. At a charge of +1, with one unpaired electron and 74% of the atoms' spin on one W, it has 3 S at 2.51 to 2.73 Å and 2 W at 2.60 Å, where S had 3 W at 2.41 Å (of which 1 W is now 3.07 Å away), and lies 1.0 Å off the site.", "The remaining notes are on the crystal's structure and ground state.", "The crystal lies 6 meV per atom above another structure of this formula, a measured one (COD 9012191) in space group P6_3/mmc too but with its atoms arranged differently."]}, "run_times": {"this_property": ["Our DFT code, r²SCAN single point, 2 runs (6 atoms): 3 s (98 k-points) and 4 s (432 k-points) on 4 vCPUs (AMD EPYC).", "Our DFT code, r²SCAN single point with band energies, 4 runs (6 atoms): from 3 s (98 k-points, bands at 14 k-points) to 6 s (243 k-points, bands at 4 k-points) on 4 vCPUs (AMD EPYC), summing to 19 s.", "Our DFT code, HSE06 single point with band energies (6 atoms, 243 k-points, bands at 4 k-points): 52 s on 16 vCPUs (AMD EPYC).", "Our DFT code, r²SCAN DFPT Γ-point phonons, permittivity and Born charges with their ground state (6 atoms, 243 k-points, further k-points of its own for the field's response): 17 s on 16 vCPUs (AMD EPYC).", "pydefect, finite-size charge corrections, 21 runs: 2 to 3 s each on 4 vCPUs, summing to 50 s.", "Its runs, timed or not, include those on the perfect crystal, and the semilocal search for the defect's structures."]}}